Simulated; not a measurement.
{"formula": "CrAmS3", "space_group": "Pnma", "property": "Bader charges", "method": {"name": "r²SCAN, with Bader's analysis of the density", "program": "our DFT code", "known_error": "In our tests on over 100 crystals, our DFT code's and VASP's mean charges of an element differed by 0.01 e in the median, and by about 0.3 e at most, in perchlorates, where our DFT code's match a calculation with all the electrons."}, "notes": ["Sites are numbered by element in the order of the structure's list, and are given only where an element's atoms differ by 0.05 e or more.", "A Bader charge is not an oxidation state: in a salt it's usually smaller, and in an alloy it also counts how the atoms share the space.", "Our own script averages the atoms' charges, and gives any maximum of the density on a bond between two like atoms of a non-metal or metalloid to those atoms.", "Electrons between the atoms, as in an electride, count as an atom's unless the density has a maximum there.", "The values leave out spin–orbit coupling.", "The remaining notes are on the crystal's structure and ground state.", "Nearly all the compounds of Am from which the hull is built are copies of like elements' compounds, so a missing competing phase is likelier than usual.", "A partly filled 5f shell has several states in r²SCAN, and a calculation can end in one that is up to 0.1 eV per atom above the lowest, with another gap and another ranking of the magnetic orders. In our tests against measurement, r²SCAN bound trivalent americium too weakly, by about 0.8 eV for each Am atom, and tetravalent by 0.4. So it can make americium divalent where it really isn't.", "The ground state's moments on americium are the spins alone, without the orbital moments that spin–orbit coupling brings. In trivalent americium, the usual kind, the orbital moment cancels the spin, so americium may really have no moment.", "r²SCAN puts the filled 5f levels of americium too high and the empty ones too low, which can close a gap, and then makes its magnetic order unreliable.", "Without a U, r²SCAN can turn an insulating sulfide or selenide with moments into a metal, as r²SCAN did GaV₄S₈ in our tests, though most such metals had no gap in HSE06 either.", "r²SCAN can give a metal moments that are too large, or that the real one lacks, and can choose the wrong order."], "caution": "The crystal's structure or ground state is in some doubt; see the notes after the results.", "structure": {"cell": {"a": 7.766, "b": 3.735, "c": 13.061}, "sites": [["Cr", "4c", 0.1623, 0.25, 0.0532], ["Am", "4c", 0.4129, 0.25, 0.8269], ["S", "4c", 0.015, 0.25, 0.8936], ["S", "4c", 0.1589, 0.25, 0.4953], ["S", "4c", 0.3045, 0.25, 0.213]], "relaxed_in": "r²SCAN", "starting_structure": "a guess, made by putting other elements into another crystal's structure, with its cell estimated from like compounds, by learned potentials and a fit to DFT's volumes"}, "values": {"mean_charges_e": {"Cr": 1.39, "Am": 1.71, "S": -1.03}, "charges_of_unlike_sites_e": {"S1": -0.98, "S2": -1.02, "S3": -1.1}, "mean_basin_volumes_Å3": {"Cr": 9.6, "Am": 19.2, "S": 22.0}}, "ground_state": {"method": "r²SCAN", "program": "our DFT code", "energy_above_hull_meV_per_atom": 13, "magnetic_order": "ferromagnetic", "kind_of_order_is_decided_in_this_method": false}, "notes_on_the_results": {"notes": ["The remaining notes are on the crystal's structure and ground state.", "The magnetic order is undecided, since the lowest states are too close to rank with confidence."]}, "run_times": {"this_property": ["Our DFT code, r²SCAN single point with Bader charges (20 atoms, 240 k-points, spin-polarised): 2.9 min on 16 vCPUs (Intel Xeon)."]}}